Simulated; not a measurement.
{"formula": "LaMg", "space_group": "Pm-3m", "property": "relaxed structure and formation energy", "method": {"name": "r²SCAN", "program": "dft", "known_error": "On alloys and other crystals with few anions or none in our tests, it missed measured formation enthalpies by 0.05 eV per atom and volumes by 1.5% on average."}, "notes": ["A learned potential took the relaxation's first steps, and DFT finished it. No distortion of lower symmetry was looked for, except any that an order of spins or orbitals brings, so the crystal may be unstable against one.", "The hull is built from a list of measured and predicted phases of these elements, in the same method. Most of those were relaxed by a learned potential and then loosely by DFT, which in a few left the potential's cell as it was.", "The states at the Fermi level are averaged over about 0.1 eV.", "The formation energy is relative to double hcp La and hcp Mg."], "values": {"formation_energy_eV_per_atom": -0.125, "energy_above_hull_meV_per_atom": 0, "cohesive_energy_eV_per_atom": 2.95, "band_gap_eV": 0.0, "states_at_fermi_level_per_eV_per_atom": 1.07, "unenhanced_sommerfeld_coefficient_mJ_per_K2_per_mol_of_atoms": 2.51, "density_g_per_cm3": 4.3, "volume_Å3_per_atom": 31.52, "magnetic_order": "none", "dimensions_of_bonding": 3, "is_polar": false, "nearest_neighbours_Å": {"La–Mg": 3.45}, "neighbours": {"La": "8 Mg at 3.45 Å and 6 La at 3.98 Å", "Mg": "8 La at 3.45 Å [cube]"}, "shortest_distances_of_other_pairs_Å": {"Mg–Mg": 3.98}, "lowest_mixture_of_other_formulas": [{"formula": "LaMg2", "space_group": "Fd-3m", "share_of_atoms": 0.5, "formation_energy_eV_per_atom": -0.15, "structure_is_from": "the Materials Project"}, {"formula": "La2Mg", "space_group": "I4/mmm", "share_of_atoms": 0.5, "formation_energy_eV_per_atom": -0.085, "structure_is_by_analogy": true}], "energy_above_that_mixture_meV_per_atom": -8}, "measured": ["Measured at an unlisted temperature: a = 3.970 Å (Iandelli and Palenzona, Journal of the Less-Common Metals 9, 1, 1965; COD 1523871). The relaxed volume is 0.8% larger.", "Measured: Sommerfeld coefficient 3.4 mJ/(K²·mol of atoms) (specific heat).", "Measured: band gap 0 eV (a metal, no gap).", "Measured: formation enthalpy -5.7 kcal/mol (298 K).", "Measured: formation enthalpy -17.991 kJ/mol (298 K).", "Measured: formation enthalpy -24.3 kJ/mol (298 K).", "Measured: volume 31.29 Å³/atom (diffraction).", "Measured: volume 31.05 Å³/atom (diffraction)."], "structure": {"cell": {"a": 3.98}, "sites": [["La", "1a", 0, 0, 0], ["Mg", "1b", 0.5, 0.5, 0.5]], "relaxed_in": "r²SCAN", "before_relaxation": {"source": "a measured one from the Crystallography Open Database", "space_group": "Pm-3m", "cell": {"a": 3.97}, "sites": [["La", "1a", 0, 0, 0], ["Mg", "1b", 0.5, 0.5, 0.5]]}}, "notes_on_the_results": {"notes": ["Another structure of this formula, one from the Materials Project in space group Pmma, lies 7 meV per atom above the crystal.", "The relaxed crystal is itself among the listed phases, one from the Materials Project, and the Materials Project or the COD lists a sample in its space group.", "No lower state came from starting with parallel or opposed spins."]}, "run_times": {"relaxation_and_ground_state": ["r²SCAN single point, 8 runs: from 2 s (2 atoms, 128 k-points, spin-polarised) to 18 s (4 atoms, 432 k-points, spin-polarised, light settings) on 4 vCPUs, summing to 55 s.", "r²SCAN relaxation, 2 runs (2 atoms): 3 s (1,458 k-points, 3 steps) and 12 s (3,456 k-points, 2 steps) on 4 vCPUs (AMD EPYC).", "r²SCAN single point with band energies (2 atoms, 686 k-points, bands at 140 k-points): 2 s on 4 vCPUs (AMD EPYC).", "Together these used 4.8 vCPU-minutes."]}}